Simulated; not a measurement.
{"formula": "MoO3", "space_group": "Pna2_1", "property": "piezoelectric response", "method": {"name": "r²SCAN, from the Berry phases and stresses of strained cells, the Born charges and the vibrations at Γ, at 0 K", "program": "dft", "known_error": "In our tests of r²SCAN on three crystals like wurtzite, d₃₃ was 2 to 20% from the measured one, and a soft crystal's coefficients, or those whose electrons' and atoms' parts largely cancel, can be much further off."}, "notes": ["The coefficients are the independent ones of one domain, in Voigt's notation, with x along a and y in the plane of a and b. e is for a held strain, and d for a free crystal.", "The remaining notes are on the crystal's structure and ground state.", "The gap in r²SCAN is typically 20 to 30% too narrow, by our tests."], "caution": "Some of these results are doubtful; see the notes after them.", "values": {"largest_longitudinal_e_C_per_m2": 2.86, "largest_longitudinal_d_pC_per_N": 21.9, "largest_shear_d_pC_per_N": null, "size_of_hydrostatic_d_pC_per_N": null, "largest_longitudinal_g_mV_m_per_N": null, "largest_thickness_coupling_k2_percent": 4.3, "largest_shear_thickness_coupling_k2_percent": 10.2, "largest_clamped_film_e31f_C_per_m2": 2.46, "largest_harvesting_figure_GPa": 5.2, "e_C_per_m2": {"e15": 0.6, "e24": 0.02, "e31": -2.09, "e32": -1.99, "e33": 2.86}, "d_pC_per_N": null, "elastic_constants_GPa": {"C11": 72.2, "C12": -1.1, "C13": 20.9, "C22": 51.3, "C23": -0.6, "C33": 164, "C44": 58.5, "C55": 41.1, "C66": 28.3}}, "structure": {"cell": {"a": 5.587, "b": 5.423, "c": 7.163}, "sites": [["Mo", "4a", 0.0834, 0.006, 0], ["O", "4a", 0.0083, 0.9309, 0.2479], ["O", "4a", 0.1987, 0.2867, 0.4594], ["O", "4a", 0.2488, 0.271, 0.0362]], "relaxed_in": "r²SCAN", "starting_structure": "a calculated one from the Materials Project"}, "ground_state": {"method": "r²SCAN", "program": "dft", "energy_above_hull_meV_per_atom": 0, "magnetic_order": "none"}, "notes_on_the_results": {"notes": ["Strain coefficients, for a free crystal, as calculated but too unsure to count: d₁₅ = 14.6, d₂₄ = 0.3, d₃₁ = −35.9, d₃₂ = −39.4 and d₃₃ = 21.9 pC/N.", "The longitudinal e is largest in size along c, at +2.86 C/m². Of that, +0.01 comes from the electrons with the atoms held, and +2.85 from the atoms' shifts, to which the vibration at 178 cm⁻¹ (81% O and 19% Mo, by kinetic energy) gives +3.15.", "A plate's most nearly longitudinal thickness vibration has a coupling k² of up to 4.3%, with the plate's normal along c. Along it, the static permittivity with the cell held is 125, and the stiffness against stretching is 164 GPa. A shear thickness vibration's k² is up to 10.2%, with the normal along (x, y, z) = (0.93, 0.00, 0.37). Its motion is along (x, y, z) = (−0.64, 0.00, 0.77), with an e of 1.04 C/m² in size and a stiffness at zero field of 41.0 GPa. The static permittivity along that normal is 25.9.", "In a film that its substrate holds in the plane, the transverse coefficient e₃₁,f, which is the charge on its faces for a stretch in the plane, is up to 2.46 C/m² in size, with the film's normal along c. With that normal, e₃₁,f is −2.46 C/m² for a stretch along (x, y, z) = (1.00, 0.00, 0.00), against −1.98 for one across that. Of the −2.46, +0.06 comes from the electrons with the atoms held, and −2.52 from the atoms' shifts, to which the vibration at 141 cm⁻¹ (66% O and 34% Mo, by kinetic energy) gives −3.44. The harvesting figure e₃₁,f²/ε is up to 5.2 GPa, with the normal along (x, y, z) = (0.00, 0.37, 0.93), where e₃₁,f is 2.32 C/m² in size and the film's relative permittivity is 116.", "The strain coefficients d are too unsure to count one by one, since together they would change by more than a quarter with C₁₁, C₂₂, … C₆₆ each 1 GPa stiffer and the vibrations stiffer by their likely error. Most of that change comes from the vibrations, the lowest of which is at 59 cm⁻¹. So stiffened, a plate's largest voltage coefficient g would be 33.7 mV m/N and the largest shear coefficient would be 33.8 pC/N. The largest longitudinal d is less sensitive, and is 21.9 pC/N in size, with the field along c. The hydrostatic coefficient is too unsure to count as a result, since a small error in the forces would change it by more than a quarter. For a field along the polar axis, in whichever sense gives the larger result, the least of the three principal strain coefficients is −21.9 pC/N.", "Those oversensitive figures came out as follows: a plate's largest g 52.8 mV m/N, the largest shear coefficient 47.1 pC/N and the hydrostatic coefficient 53.4 pC/N.", "The remaining notes are on the crystal's structure and ground state.", "The crystal's relaxation began in space group Pc with 16 atoms in the primitive cell, and ended within 0.03 Å of the higher symmetry of space group Pna2_1."]}, "run_times": {"this_property": ["r²SCAN DFPT Γ-point phonons, permittivity and Born charges with their ground state (16 atoms, 72 k-points, further k-points of its own for the field's response): 53 s on 16 vCPUs (AMD EPYC).", "r²SCAN DFPT Γ-point phonons with their ground state (16 atoms, 280 k-points): 2.0 min on 16 vCPUs (AMD EPYC).", "r²SCAN single point with Berry-phase polarisation, 7 runs (16 atoms, 100 k-points): 48 to 70 s each on 4 vCPUs (AMD EPYC), summing to 7.2 min.", "Together these used 75 vCPU-minutes."]}}